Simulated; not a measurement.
{"formula": "Ca2ZnAsP", "space_group": "Cmc2_1", "property": "band gap", "method": {"name": "HSE06, without phonons or spin–orbit coupling, but for the values that name the coupling", "program": "dft", "known_error": "In our tests on 150 semiconductors to which it gave 1 to 4 eV, HSE06 missed the measured gap by 0.3 eV on average, and was up to about 1 eV too narrow in ionic ones."}, "notes": ["Coordinates of k are in the reciprocal axes of the conventional cell."], "values": {"band_gap_eV": 1.61, "gap_type": "indirect", "valence_top_at": "Γ", "conduction_bottom_at": "zone-boundary point k = (0, 1, 0)", "least_direct_gap_eV": 1.84, "least_direct_gap_at": "Γ", "band_gap_with_spin_orbit_eV": 1.58}, "structure": {"cell": {"a": 4.141, "b": 15.839, "c": 6.933}, "sites": [["Ca", "4a", 0, 0.0289, 0], ["Ca", "4a", 0, 0.1999, 0.3196], ["Zn", "4a", 0, 0.4071, 0.1498], ["As", "4a", 0, 0.1711, 0.7435], ["P", "4a", 0, 0.4391, 0.7925]], "relaxed_in": "r²SCAN", "starting_structure": "a calculated one from the Open Quantum Materials Database"}, "ground_state": {"method": "r²SCAN", "program": "dft", "energy_above_hull_meV_per_atom": 5, "band_gap_eV": 1.26, "magnetic_order": "none"}, "notes_on_the_results": {"notes": ["The gap with spin–orbit coupling is HSE06's, less the 0.03 eV that the coupling takes from the gap in r²SCAN on this structure."]}, "run_times": {"this_property": ["HSE06 single point with band energies (10 atoms, 80 k-points, bands at 2 k-points): 39 s on 16 vCPUs (AMD EPYC).", "r²SCAN+SOC single point with band energies (10 atoms, 48 k-points, with a search for the band edges over many further k-points): 50 s on 16 vCPUs (AMD EPYC).", "Together these used 24 vCPU-minutes.", "Of these, the runs added for a study of the band edges with spin–orbit coupling (methods run: r²SCAN+SOC) used 13 vCPU-minutes.", "A calculation may also rest on runs that weren't added for it."]}}